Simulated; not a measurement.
{"formula": "K3La3PuO8", "space_group": "R-3m", "property": "relaxed structure and formation energy", "method": {"name": "r²SCAN", "program": "dft", "known_error": "On compounds of Pa to Cm in our tests, with or without rVV10, it missed over 50 measured formation enthalpies by 0.07 to 0.08 eV per atom and 147 volumes by 2.2% on average."}, "notes": ["A learned potential took the relaxation's first steps, and DFT finished it. No distortion of lower symmetry was looked for, except any that an order of spins or orbitals brings, so the crystal may be unstable against one.", "The values with spin–orbit coupling rest on a further run, with no atom moved and the spins started along c. All the others leave it out. With Pa to Cm we haven't tested the coupling's effect on the formation energy against measurement, and it can differ much between functionals and between programs.", "The hull is built from a list of measured and predicted phases of these elements, in the same method. Most of those were relaxed by a learned potential and then loosely by DFT, which in a few left the potential's cell as it was.", "In our tests the cohesive energies of Th to Cm missed by up to 1 eV per atom.", "The density takes Pu's mass number as 244.", "A label such as O1 counts that element's sites, in the structure's order.", "The formation energy is relative to bcc K, double hcp La, distorted δ-Pu (not its usual form, antiferromagnetic in r²SCAN, unlike the real metal) and O₂ molecules.", "Our list of phases has no other structure of this formula, so none was compared.", "A partly filled 5f shell has several states in r²SCAN, and a calculation can end in one that is up to 0.1 eV per atom above the lowest, with another gap and another ranking of the magnetic orders.", "The moments on plutonium are the spins alone, without the orbital moment, which opposes the spin and is usually as large or larger. The real moments on plutonium, and their order, may be quite different, or they may vanish.", "Plutonium has no stable isotope, so this crystal is radioactive.", "With spin–orbit coupling a gap in r²SCAN is usually too narrow, so it needn't be nearer the real one than the gap without.", "r²SCAN can choose the wrong magnetic order, or give one to a crystal that really has none."], "caution": "Some of these results are doubtful; see the notes after them.", "structure": {"cell": {"a": 7.342, "c": 18.725}, "sites": [["K", "9d", 0.5, 0, 0.5], ["La", "9e", 0.5, 0, 0], ["Pu", "3a", 0, 0, 0], ["O", "6c", 0, 0, 0.27], ["O", "18h", 0.1542, 0.8458, 0.0593]], "relaxed_in": "r²SCAN", "before_relaxation": {"source": "a calculated one from the Alexandria database", "space_group": "R-3m", "cell": {"a": 7.358, "c": 18.961}, "sites": [["K", "9d", 0.5, 0, 0.5], ["La", "9e", 0.5, 0, 0], ["Pu", "3a", 0, 0, 0], ["O", "6c", 0, 0, 0.2711], ["O", "18h", 0.1538, 0.8462, 0.0588]]}}, "values": {"formation_energy_eV_per_atom": -2.976, "energy_above_hull_meV_per_atom": 39, "cohesive_energy_eV_per_atom": 5.66, "band_gap_eV": 1.28, "gap_is_direct": false, "least_direct_gap_eV": 1.36, "density_g_per_cm3": 5.16, "volume_Å3_per_atom": 19.43, "magnetic_order": "ferromagnetic", "kind_of_order_is_decided_in_this_method": false, "net_moment_μB_per_formula_unit": 4.0, "formation_energy_with_spin_orbit_eV_per_atom": -2.985, "band_gap_with_spin_orbit_eV": 1.03, "dimensions_of_bonding": 3, "is_polar": false, "nearest_neighbours_Å": {"Pu–O": 2.25, "La–O": 2.43, "K–O": 2.87}, "neighbours": {"K": "6 O at 2.87 Å [KO₆ octahedron, angles 73 to 107°]", "La": "6 O (2 at 2.43 and 4 at 2.47 Å) [LaO₆ octahedron, angles 74 to 106°]", "Pu": "6 O at 2.25 Å [PuO₆ octahedron, angles 82 to 98°]", "O1": "3 La at 2.43 Å and 3 K at 2.87 Å", "O2": "1 Pu at 2.25 Å, 2 La at 2.47 Å and 2 K at 2.87 Å"}, "shortest_distances_of_other_pairs_Å": {"K–K": 3.67, "La–La": 3.67, "La–Pu": 3.67, "K–La": 3.77, "K–Pu": 3.77}, "lowest_mixture_of_other_formulas": [{"formula": "K2PuO3", "space_group": "C2/c", "share_of_atoms": 0.4, "formation_energy_eV_per_atom": -2.559, "structure_is_by_analogy": true}, {"formula": "La2O3", "space_group": "P-3m1", "share_of_atoms": 0.333, "formation_energy_eV_per_atom": -3.683, "structure_is_from": "the Materials Project"}, {"formula": "KLaO2", "space_group": "R-3m", "share_of_atoms": 0.267, "formation_energy_eV_per_atom": -2.865, "structure_is_from": "the Materials Project"}], "energy_above_that_mixture_meV_per_atom": 39}, "notes_on_the_results": {"notes": ["Through its 6 O, La shares edges with 4 La and 2 Pu. Through its 6 O, Pu shares edges with 6 La. That count leaves out K.", "The magnetic order is undecided, since the lowest states are too close to rank with confidence.", "The gap depends on the order: in r²SCAN and on the same k-points, another state, with opposed spins and no net moment, has a gap that is 0.08 eV wider.", "A distortion to a lower symmetry shifts atoms by up to 0.01 Å, which is averaged out in the structure that is given. Before that averaging, Pu has 6 O (2 at 2.24 and 4 at 2.26 Å).", "The band gap is indirect, from Γ to the zone-boundary point k = (0.5, 0, 0.5). Both edges of the gap belong to the majority spin. The least direct gap within one spin lies at the zone-boundary point k = (0, 0.5, 1). r²SCAN puts the filled 5f levels of plutonium too high and the empty ones too low, so the real gap may be much wider than r²SCAN's, as it was by 1.5 to 2 eV in our tests of three dioxides. Here k is in the reciprocal axes of the conventional cell.", "A run with spin–orbit coupling can settle in several states, so it was started both afresh and from the saved density of a run without the coupling. The start from the density gives the values with the coupling, since it ended 63 meV per Pu atom below the fresh start, which had a gap of 1.32 eV. These starts can't rule out a still lower state. Each run that read the density was on the DFT code, and its time includes a repeat of the run that saved it."]}, "run_times": {"relaxation_and_ground_state": ["The learned potential PET-OMat, first guess at the structure, which DFT may not use (15 atoms): 8 s on 4 vCPUs (Intel Xeon).", "r²SCAN single point, 5 runs (spin-polarised): from 38 s (15 atoms, 32 k-points, light settings) to 1.7 min (15 atoms, 5×5×5 k-mesh) on 4 vCPUs (Intel Xeon), summing to 5.4 min.", "r²SCAN single point, 6 runs (spin-polarised): from 37 s (30 atoms, 16 k-points, light settings) to 2.3 min (30 atoms, 72 k-points) on 16 vCPUs (Intel Xeon), summing to 7.5 min.", "r²SCAN relaxation, 2 runs (spin-polarised): 1.8 min (15 atoms, 50 k-points, 6 steps) and 3.6 min (30 atoms, 18 k-points, 9 steps) on 16 vCPUs (Intel Xeon).", "r²SCAN single point with band energies, 2 runs (15 atoms, 5×5×5 k-mesh, spin-polarised): 62 s (bands at 70 k-points) and 69 s (bands at 80 k-points) on 16 vCPUs (Intel Xeon).", "r²SCAN single point with band energies (15 atoms, 24 k-points, bands at 13 k-points, spin-polarised): 68 s on 4 vCPUs (Intel Xeon).", "r²SCAN+SOC single point with band energies (15 atoms, 24 k-points, bands at 13 k-points): 1.9 min on 16 vCPUs (Intel Xeon).", "r²SCAN+SOC single point with band energies, 2 runs (15 atoms, 24 k-points): 5.2 min (bands at 13 k-points) and 38 min (with a search for the band edges over many further k-points) on 4 vCPUs (Intel Xeon).", "Together these used 7.8 vCPU-hours."]}}